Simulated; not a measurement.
{"formula": "CaCuGa", "space_group": "Pnma", "property": "Bader charges", "method": {"name": "r²SCAN, with Bader's analysis of the density", "program": "our DFT code", "known_error": "In our tests on over 100 crystals, our DFT code's and VASP's mean charges of an element differed by 0.01 e in the median, and by about 0.3 e at most, in perchlorates, where our DFT code's match a calculation with all the electrons."}, "notes": ["A Bader charge is not an oxidation state: in a salt it's usually smaller, and in an alloy it also counts how the atoms share the space.", "Our own script averages the atoms' charges, and gives any maximum of the density on a bond between two like atoms of a non-metal or metalloid to those atoms.", "Electrons between the atoms, as in an electride, count as an atom's unless the density has a maximum there."], "values": {"mean_charges_e": {"Ca": 1.35, "Cu": -0.76, "Ga": -0.59}, "mean_basin_volumes_Å3": {"Ca": 14.0, "Cu": 20.9, "Ga": 23.1}}, "structure": {"cell": {"a": 7.184, "b": 4.431, "c": 7.284}, "sites": [["Ca", "4c", 0.0102, 0.25, 0.1925], ["Cu", "4c", 0.3114, 0.25, 0.9078], ["Ga", "4c", 0.1763, 0.25, 0.5831]], "relaxed_in": "r²SCAN", "starting_structure": "a calculated one from the Open Quantum Materials Database"}, "ground_state": {"method": "r²SCAN", "program": "our DFT code", "energy_above_hull_meV_per_atom": 0, "magnetic_order": "none"}, "run_times": {"this_property": ["Our DFT code, r²SCAN single point with Bader charges (12 atoms, 400 k-points): 17 s on 16 vCPUs (AMD EPYC)."]}}